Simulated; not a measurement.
{"formula": "BaAu2SbAs", "space_group": "P2_1/m", "property": "surface energy and work function", "of": {"face": "(1 0 0)", "termination": "Au, with BaAuAs at 0.29 Å beneath it as cut"}, "method": {"name": "r²SCAN+rVV10 on a slab", "program": "dft", "known_error": "In our r²SCAN tests, work functions were 0.2 eV too low on average and up to 0.7 (37 faces of 16 crystals), and five elements' mean surface energies within 21% of measurement; compounds' are untested."}, "notes": ["The surface stress is rough: in our test on one face of a metal, it went from 0.8 to 1.9 N/m with the mesh and the thickness.", "The cut breaks 12.0 Ba–Au (3.40 to 3.67 Å), 8.0 Ba–Sb (3.80 Å), 4.0 Au–As (2.67 Å), 4.0 Au–Au (3.01 Å), 4.0 Au–Sb (2.81 Å) and 4.0 Ba–As (3.51 Å) bonds per nm², for the two new faces together.", "The slab is bare and stoichiometric. A learned potential (PET-OMat) chose its cut and starting positions, from which r²SCAN+rVV10 relaxed it, with its middle held. A reconstruction may have been missed, and no other thickness was tried.", "The values leave out spin–orbit coupling."], "structure": {"cell": {"a": 4.886, "b": 4.757, "c": 10.537, "beta": 91.39}, "sites": [["Ba", "2e", 0.2377, 0.25, 0.2618], ["Au", "2e", 0.2527, 0.25, 0.6066], ["Au", "2e", 0.8121, 0.25, 0.0018], ["Sb", "2e", 0.3048, 0.25, 0.869], ["As", "2e", 0.7495, 0.25, 0.5012]], "relaxed_in": "r²SCAN+rVV10", "starting_structure": "a calculated one from the Open Quantum Materials Database", "slab": {"atoms": 30, "thickness_A": 14.7, "surface_cell": {"a": 4.76, "b": 10.54, "gamma": 90.0}}}, "values": {"surface_energy_J_per_m2": 0.76, "work_function_eV": 3.98, "tensile_surface_stress_averaged_over_directions_N_per_m": 1.2, "outer_atoms_move_out_from_slab_middle_A": {"Au": -0.3}}, "ground_state": {"method": "r²SCAN+rVV10", "program": "dft", "energy_above_hull_meV_per_atom": 0, "magnetic_order": "none"}, "notes_on_the_results": {"notes": ["Another cut of this face gives 0.73 J/m²."]}, "run_times": {"this_property": ["The learned potential PET-OMat, first guess at the structure, which DFT may not use (10 atoms): 10 s on 4 vCPUs (Intel Xeon).", "The learned potential PET-OMat, screening and relaxations of candidate slabs, 4 runs (at most 112 atoms): from 35 s (1 face) to 4.0 min (14 faces) on 16 vCPUs, summing to 5.8 min.", "r²SCAN+rVV10 relaxation in a fixed cell, 4 runs (cell with vacuum): from 74 s (30 atoms, 32 k-points, 5 steps) to 2.5 min (30 atoms, 32 k-points, 7 steps) on 16 vCPUs (Intel Xeon), summing to 6.5 min.", "r²SCAN+rVV10 single point, 7 runs: from 32 s (10 atoms, 1,008 k-points) to 3.9 min (30 atoms, 72 k-points, cell with vacuum) on 16 vCPUs (Intel Xeon), summing to 13 min.", "Together these used 6.7 vCPU-hours.", "These runs were for 4 cuts of its faces together."]}}